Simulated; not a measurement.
{"formula": "SiP2O7", "space_group": "P2_1/c", "property": "dielectric response", "method": {"name": "r²SCAN perturbation theory, at 0 K", "program": "dft", "known_error": "In our tests against measurements, in r²SCAN, electronic permittivities of main-group and closed-shell compounds were typically 4% too high (65 crystals), and static ones under 20 were 4% off (85, mostly measured at room temperature)."}, "notes": ["The indices and the reflectance, at normal incidence, hold well below the gap and above the vibrations, and the polarisability is by Clausius and Mossotti's relation. A single permittivity is a mean over directions, and the single index and the reflectance follow from the mean electronic permittivity. The principal indices are listed lowest first, and the birefringence is their spread.", "Tensors have x along a and y in the plane of a and b, and a Born tensor is that of the atom at its site's listed position, with a row for each direction of the field. An element's sites are numbered in the structure's order.", "The listed frequencies are harmonic, at Γ and transverse, with each degenerate set given once. Stability away from Γ wasn't calculated.", "The remaining notes are on the crystal's structure and ground state.", "The gap in r²SCAN is typically 20 to 30% too narrow, by our tests."], "structure": {"cell": {"a": 4.743, "b": 6.336, "c": 14.761, "beta": 90.08}, "sites": [["Si", "4e", 0.2501, 0.0827, 0.1352], ["P", "4e", 0.2544, 0.1912, 0.9274], ["P", "4e", 0.2616, 0.6057, 0.8316], ["O", "4e", 0.048, 0.7415, 0.3685], ["O", "4e", 0.0506, 0.634, 0.5913], ["O", "4e", 0.1631, 0.0071, 0.2472], ["O", "4e", 0.2879, 0.0634, 0.4107], ["O", "4e", 0.339, 0.1678, 0.0253], ["O", "4e", 0.4509, 0.2049, 0.6796], ["O", "4e", 0.4552, 0.0821, 0.863]], "relaxed_in": "r²SCAN", "starting_structure": "a measured one from the Crystallography Open Database"}, "values": {"static_permittivity": 5.99, "electronic_permittivity": 2.58, "ionic_permittivity": 3.41, "refractive_index": 1.61, "principal_refractive_indices": [1.605, 1.606, 1.611], "birefringence": 0.006, "reflectance_below_the_gap": 0.054, "electronic_polarisability_Å3_per_formula_unit": 9.15, "static_permittivity_tensor": [[5.83, 0, 0.09], [0, 6.22, 0], [0.09, 0, 5.92]], "electronic_permittivity_tensor": [[2.58, 0, 0], [0, 2.6, 0], [0, 0, 2.58]], "born_charges_e": [{"site": "Si", "mean": 4.38, "tensor": [[4.6, 0.23, 0.54], [-0.2, 4.11, -0.03], [-0.52, 0.04, 4.45]]}, {"site": "P1", "mean": 3.77, "tensor": [[3.61, -0.16, -0.28], [0.19, 4.0, 0.11], [0.25, -0.51, 3.71]]}, {"site": "P2", "mean": 3.84, "tensor": [[3.6, -0.16, -0.33], [0.12, 4.2, -0.23], [0.28, 0.32, 3.72]]}, {"site": "O1", "mean": -1.76, "tensor": [[-2.17, -0.89, 0.28], [-0.94, -1.94, 0.34], [0.27, 0.3, -1.16]]}, {"site": "O2", "mean": -1.67, "tensor": [[-2.27, 0.61, -0.36], [0.7, -1.54, 0.26], [-0.28, 0.17, -1.21]]}, {"site": "O3", "mean": -1.71, "tensor": [[-1.13, 0.03, -0.11], [0.1, -1.38, 0.62], [-0.14, 0.72, -2.62]]}, {"site": "O4", "mean": -1.77, "tensor": [[-0.85, 0.03, -0.02], [0.07, -2.94, -1.02], [-0.02, -0.97, -1.51]]}, {"site": "O5", "mean": -1.72, "tensor": [[-1.21, -0.03, -0.07], [0.02, -1.11, 0.27], [-0.15, 0.35, -2.83]]}, {"site": "O6", "mean": -1.7, "tensor": [[-2.15, 0.75, -0.11], [0.89, -1.79, 0.17], [-0.09, 0.24, -1.16]]}, {"site": "O7", "mean": -1.68, "tensor": [[-2.05, 0.69, 0.46], [0.71, -1.6, -0.37], [0.4, -0.2, -1.39]]}], "infrared_active_frequencies_cm-1": [102, 112, 172, 186, 191, 196, 212, 231, 261, 302, 314, 320, 329, 345, 362, 370, 377, 391, 394, 423, 424, 429, 442, 447, 456, 474, 481, 488, 492, 503, 510, 571, 572, 585, 586, 630, 650, 669, 673, 703, 703, 731, 760, 1013, 1022, 1097, 1098, 1123, 1125, 1132, 1143, 1155, 1170, 1183, 1199, 1307, 1313], "permittivity_that_each_adds": [0.0, 0.01, 0.0, 0.0, 0.0, 0.0, 0.01, 0.0, 0.0, 0.0, 0.04, 0.01, 0.05, 0.0, 0.0, 0.0, 0.0, 0.16, 0.0, 0.19, 0.09, 0.08, 0.17, 0.0, 0.22, 0.05, 0.37, 0.26, 0.23, 0.26, 0.32, 0.01, 0.05, 0.01, 0.0, 0.0, 0.04, 0.0, 0.04, 0.04, 0.0, 0.02, 0.0, 0.05, 0.19, 0.01, 0.02, 0.01, 0.04, 0.06, 0.02, 0.02, 0.12, 0.12, 0.01, 0.0, 0.0], "other_optical_frequencies_cm-1": [101, 104, 120, 127, 152, 159, 169, 183, 207, 210, 231, 259, 265, 297, 320, 329, 350, 363, 378, 398, 409, 414, 427, 428, 434, 438, 443, 470, 471, 476, 490, 502, 507, 510, 567, 582, 588, 614, 622, 666, 675, 692, 714, 718, 757, 766, 1015, 1020, 1094, 1099, 1112, 1119, 1134, 1160, 1171, 1171, 1181, 1183, 1209, 1301], "highest_polar_longitudinal_frequency_cm-1": 1318}, "measured": ["Measured on SiP2O7 (cubic, Pa-3): highest zone-centre phonon 1234 cm⁻¹ (polycrystal, Ag mode, Raman spectroscopy)."], "ground_state": {"method": "r²SCAN", "program": "dft", "energy_above_hull_meV_per_atom": 0, "magnetic_order": "none"}, "notes_on_the_results": {"notes": ["Of the 3.41 that the ions add to the mean permittivity, 0.37 comes from the vibration at 481 cm⁻¹ (kinetic energy 64% O, 25% Si and 11% P) and 0.32 from that at 510 cm⁻¹ (60% O and 32% Si). The lowest vibration that adds 0.1 or more is at 391 cm⁻¹ (82% O and 10% Si), and adds 0.16. The polar vibrations' mean frequency, weighted by what each adds and taken over inverse squares, is 513 cm⁻¹. That leaves out those under 329 cm⁻¹, which together add only 0.08.", "The lowest optical vibration's kinetic energy is 63% O, 24% P and 12% Si, and the highest one's 65% O and 35% P.", "The structure's symmetry forbids piezoelectricity."]}, "run_times": {"this_property": ["r²SCAN DFPT Γ-point phonons, permittivity and Born charges with their ground state (40 atoms, 24 k-points, further k-points of its own for the field's response): 1.9 min on 16 vCPUs (Intel Xeon)."]}}